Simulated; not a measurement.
{"formula": "La2(SeO4)3", "space_group": "R-3c", "property": "relaxed structure and formation energy", "method": {"name": "r²SCAN", "program": "dft", "known_error": "On oxides and halides in our tests, it missed measured formation enthalpies by 0.07 eV per atom and volumes by 1% on average. Its competing phases and elements may have used any of our builds. Put on one zero, their energies agreed within 0.13 meV per atom in nine of ten, but about one magnetic run in fifty ended in another state."}, "notes": ["A learned potential took the relaxation's first steps, and DFT finished it. No distortion of lower symmetry was looked for, except any that an order of spins or orbitals brings, so the crystal may be unstable against one.", "The hull is built from a list of measured and predicted phases of these elements, in the same method. Most of those were relaxed by a learned potential and then loosely by DFT, which in a few left the potential's cell as it was.", "A label such as O1 counts that element's sites, in the structure's order.", "The formation energy is relative to double hcp La, trigonal Se and O₂ molecules.", "The gap in r²SCAN is typically 20 to 30% too narrow, by our tests."], "values": {"formation_energy_eV_per_atom": -1.71, "energy_above_hull_meV_per_atom": 31, "cohesive_energy_eV_per_atom": 4.62, "band_gap_eV": 5.25, "gap_is_direct": true, "least_direct_gap_eV": 5.25, "density_g_per_cm3": 3.13, "volume_Å3_per_atom": 22.03, "magnetic_order": "none", "dimensions_of_bonding": 3, "is_polar": false, "nearest_neighbours_Å": {"Se–O": 1.64, "La–O": 2.38}, "neighbours": {"La": "6 O (3 at 2.38 and 3 at 2.40 Å) [LaO₆ octahedron, angles 87 to 94°]", "Se": "4 O at 1.64 Å [SeO₄ tetrahedron]", "O1": "1 Se at 1.64 Å and 1 La at 2.38 Å", "O2": "1 Se at 1.64 Å and 1 La at 2.40 Å"}, "lowest_mixture_of_other_formulas": [{"formula": "La2(SeO3)3", "space_group": "Pnma", "share_of_atoms": 0.824, "formation_energy_eV_per_atom": -2.044, "structure_is_from": "the Materials Project"}, {"formula": "O2", "space_group": "C2/m", "share_of_atoms": 0.176, "formation_energy_eV_per_atom": -0.028, "structure_is_from": "the Materials Project"}], "energy_above_that_mixture_meV_per_atom": -22}, "measured": ["Measured on La2(SeO4)3 (phase not stated): formation enthalpy -688.2 kcal/mol (298 K)."], "structure": {"cell": {"a": 10.018, "c": 25.854}, "sites": [["La", "12c", 0, 0, 0.1426], ["Se", "18e", 0.2806, 0, 0.25], ["O", "36f", 0.0338, 0.2161, 0.9065], ["O", "36f", 0.0323, 0.2033, 0.1992]], "relaxed_in": "r²SCAN", "before_relaxation": {"source": "a guess, made by putting other elements into another crystal's structure, and relaxing or resizing it with learned potentials", "space_group": "R-3c", "cell": {"a": 10.063, "c": 25.538}, "sites": [["La", "12c", 0, 0, 0.1434], ["Se", "18e", 0.2844, 0, 0.25], ["O", "36f", 0.0301, 0.2129, 0.9068], ["O", "36f", 0.0306, 0.2059, 0.1986]]}}, "notes_on_the_results": {"notes": ["Through its 6 O, La shares corners with 6 Se. Through its 4 O, Se shares corners with 4 La.", "The crystal lies 31 meV per atom above another structure of this formula, one built by analogy with a form of Pr₂S₃O₁₂, in space group C2/c. That structure has a formation energy of −1.741 eV per atom and 16.3 Å³ per atom, and is listed with 34 atoms in its primitive cell. On its own mesh of k-points, that structure's gap is 4.8 eV in r²SCAN.", "The relaxed crystal is itself among the listed phases, one built by analogy with a form of Ho₂Se₃O₁₂.", "No moments survive from a start with parallel spins.", "The band gap is direct, at the zone-boundary point k = (0, 0.5, 1). Here k is in the reciprocal axes of the conventional cell."]}, "run_times": {"relaxation_and_ground_state": ["The learned potential PET-MAD, first guess at the structure, which DFT may not use (34 atoms): 15 s on 4 vCPUs (AMD EPYC).", "r²SCAN single point (34 atoms, 16 k-points, spin-polarised): 28 s on 4 vCPUs (AMD EPYC).", "r²SCAN single point (34 atoms, 4×4×4 k-mesh): 13 s on 16 vCPUs (AMD EPYC).", "r²SCAN relaxation (34 atoms, 16 k-points, 7 steps): 17 s on 16 vCPUs (AMD EPYC).", "r²SCAN single point with band energies, 2 runs (34 atoms, 16 k-points): 12 s (bands at 8 k-points) and 14 s (bands at 13 k-points) on 16 vCPUs (AMD EPYC).", "Together these used 18 vCPU-minutes."]}}